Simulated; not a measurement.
{"film": "amorphous In–Ga oxide (In:Ga = 1:5)", "defect": "one added H", "method": "Plane-wave PAW DFT in VASP 6.6.1, with the potentials In_d, Ga_d_GW, Zn, O and H, at 450 eV, in a periodic amorphous cell of about 72 metal atoms, made self-consistent at the one k-point (¼, ¼, ¼). Each run begins with a rough one in PBEsol, which in a charged cell gives a BRMIX warning, as it starts from neutral atoms. Every run is a single point at a structure that r²SCAN relaxed in our DFT code, in a cell that a learned potential had quenched. A defect's structure is a minimum from a search about one site. It needn't be the lowest there, nor its charge the stable one. The cell has one defect for about 100 O, and a uniform background cancels any charge. Its O are matched to the perfect film's by the least movement, which also names any vacant site, and a distance from the defect is from the nearest of that site and its H. r²SCAN and LAK are meta-GGAs, and HSE06 is a screened hybrid. A shift is a core electron's binding energy, as XPS sees it, less its element's mean in the perfect cell. An initial-state shift has no hole, and is that of the depth of r²SCAN's 1s level, for the metals too. A shift with the hole comes from the cost in total energy of taking an electron from one atom's O 1s, In 3d, Ga 2p or Zn 2p shell and out of the cell, while the valence electrons relax, without spin, and the atoms and the other core electrons are held. That cost less the 1s level's depth is set against its mean over eight O, or two atoms of that metal, drawn at random from the perfect cell, and the difference is added to the initial-state shift. A defect's cell is aligned with the perfect one on the levels of the half of the atoms that lie furthest from the defect. The atoms described are any hydroxyl's O, the nearest metal to any H on metal and, where electrons are trapped, the nearby metal or pair of metals whose spheres gain most s electrons in r²SCAN. Beside an H, those must also match the metals that hold the electrons in our DFT code. If that leaves no O or no metal, the most changed one is added, which is that within 4 Å whose 1s level the defect moves most, up or down. In, Ga and Zn count as bonded to O within 2.65, 2.35 and 2.5 Å, and to H within 2.45, 2.2 and 2.25, and H to O within 1.3.", "film's_making": "The film is modelled by 8 cubic, periodic and stoichiometric cells of 180 atoms, with no surface and no hydrogen of their own. A learned potential cooled each from a melt, at 10 K/ps from 1,900 to 700 K, at no pressure. r²SCAN relaxed the cells to zero pressure, though a cube keeps a shear stress of about 1 GPa, and aged them: it put a vacancy (neutral, and +2) or a proton at each O, or a hydride beside each metal atom, relaxed, undid that and relaxed again, and kept any form that was over 0.04 eV lower with no O–O or metal–metal bond. A wider search can still find lower ones. A sputtered or ALD film isn't made so, and its structure may differ.", "known_errors": "An initial-state shift can have the wrong sign beside a defect: in our first 450 or so defects, r²SCAN's hole added 0.4 to 1.0 eV at a hydroxyl, and took 0.3 to 1.0 eV from a metal with trapped electrons, 0.2 ± 0.1 from a hydride's metal and 0.1 ± 0.2 from an O beside a vacancy. Beside a charged defect that was alone, with no free carriers, the shifts would be roughly 0.2 eV higher for each positive charge and lower for each negative one, which can be 100% of them, and that isn't added. The few drawn atoms leave the zero of the shifts with a hole unsure by about 0.04 eV, or 8% of a shift of 0.5 eV. In five defects' cells, a cutoff of 600 eV or four k-points moved r²SCAN's shifts by at most 0.01 eV, or 2% of their mean size. Between gases, such shifts were within about 5% of those of PySCF with all electrons, though each metal had only two or three gases. No larger cell was tried, and no second code has repeated a film.", "lab_check": "Against hydroxyls' measured O 1s shifts in eight crystalline hydroxides and oxyhydroxides, r²SCAN's were 14% (0.16 eV) off on average, mostly too small, which passes our bar of 25%. LAK's and HSE06's were 12% off. In amorphous InGaZnO₄, ZnGa₂O₄ and ZnAl₂O₄, seven separations of O 1s from a metal's line, less the same in that metal's own oxide, were 92% (0.23 eV) off in r²SCAN, which misses that bar, though the sources themselves scatter by 0.1 to 0.3 eV. The shifts of metal–metal bonds in GaSe and InSe had the right sign and were 33% too small, but are too few for a test. No shift at a vacancy or a hydride was checked.", "series": "XPS shifts: added H atoms in amorphous In–Ga oxide (In:Ga = 1:5)", "cell": {"name": "cell 3, site 151", "atoms_with_no_defect": "In12 Ga60 O108", "side_Å": 13.06, "film's_density_g/cm³": 5.5}, "charge": "+1", "hydrogen_is": "a hydroxyl", "atoms_within_4_Å_of_the_defect_or_described_below,_by_their_numbers_in_this_cell,_xyz_in_Å": "H 180: 0.00 0.00 0.00; O 158: -0.31 -0.81 0.47; O 155: 0.22 1.62 -0.51; Ga 17: -1.45 -1.35 -0.86; Ga 33: 1.84 1.69 0.46; In 2: -0.23 -0.22 2.54; O 74: -0.26 -1.36 -2.29; O 134: -2.25 0.15 -1.56; O 138: 1.73 0.75 2.00; Ga 15: -1.20 2.48 0.45; O 172: -1.44 1.43 1.97; O 151: 2.97 0.40 -0.25; Ga 53: 2.62 -0.87 1.23; Ga 27: 0.59 2.32 -2.25; O 166: 1.28 -1.77 2.45; O 163: 2.36 -2.44 0.30; O 93: -2.53 -2.78 -0.57; O 137: -2.86 2.59 -0.33; Ga 35: 1.08 -3.41 1.51; Ga 63: 0.48 -2.99 -2.47; O 154: -0.67 1.78 -3.44", "atoms": [{"line": "O 1s of atom 158", "is": "a hydroxyl's O", "neighbours_(and_how_many_O_each_metal_has)": "Ga at 1.84 Å (4 O), In at 2.15 Å (6 O); H at 0.987 Å", "from_the_defect_Å": 0.99, "in_the_perfect_film": "Ga at 1.78 Å (4 O), Ga at 1.98 Å (5 O), In at 2.11 Å (6 O)", "moved_from_there_Å": 0.73, "initial-state_shift_in_r²SCAN_eV": 0.78, "of_which_the_change_from_the_perfect_film_eV": 1.2, "shift_with_the_hole_eV": {"r²SCAN": 1.4, "LAK": 1.53, "HSE06": 1.42}}, {"line": "Ga 2p of atom 17", "is": "the most changed metal within 4 Å", "neighbours": "O at 1.81, 1.83, 1.84 and 1.86 Å; nearest metal Ga at 3.01 Å", "from_the_defect_Å": 2.16, "in_the_perfect_film": "O at 1.78, 1.84, 1.87 and 1.87 Å; nearest metal Ga at 3.00 Å", "moved_from_there_Å": 0.17, "initial-state_shift_in_r²SCAN_eV": -0.07, "of_which_the_change_from_the_perfect_film_eV": 0.39, "shift_with_the_hole_eV": {"r²SCAN": 0.01, "LAK": -0.03, "HSE06": 0.0}}], "other_atoms_within_4_Å": {"columns": "the atom (and its neighbours), its distance from the defect in Å, its initial-state shift in r²SCAN, and the change in that from the perfect film, in eV", "rows": ["O 155 (Ga3) 1.71 1.17 0.35", "Ga 33 (4 O) 2.54 0.22 0.17", "In 2 (6 O) 2.56 -0.21 0.16", "O 74 (InGa2) 2.67 0.06 0.09", "O 134 (InGa2) 2.74 -0.31 -0.04", "O 138 (InGa2) 2.75 0.00 0.08", "Ga 15 (4 O) 2.79 0.31 0.12", "O 172 (InGa2) 2.83 0.37 -0.05", "O 151 (Ga3) 3.01 0.25 0.22", "Ga 53 (5 O) 3.02 -0.07 0.17", "Ga 27 (4 O) 3.28 0.50 0.11", "O 166 (In2Ga2) 3.28 0.17 0.36", "O 163 (Ga3) 3.41 0.12 0.31", "O 93 (InGa2) 3.80 0.04 0.33", "O 137 (Ga3) 3.88 0.20 0.04", "Ga 35 (5 O) 3.88 0.35 0.17", "Ga 63 (4 O) 3.91 -0.09 0.00", "O 154 (InGa2) 3.93 0.35 -0.03"]}, "initial-state_shifts_in_r²SCAN_of_the_cell's_107_O_other_than_a_hydroxyl's": {"mean_change_from_the_perfect_film_of_the_11_within_4_Å_eV": 0.15, "greatest_eV": {"here": 1.17, "at_the_same_sites_in_the_perfect_film": 0.94}, "number_over_+0.8_eV": {"here": 2, "at_the_same_sites_in_the_perfect_film": 2}}, "rough_addition_to_the_shifts_beside_the_defect_if_it_were_alone,_with_no_background_or_free_carriers,_as_a_point_charge_in_the_film's_calculated_static_permittivity_eV": 0.22, "mean_seconds_for_one_hole_on_16_vCPUs,_with_the_last_two_starting_from_r²SCAN's_orbitals": {"the start in PBEsol": 292, "r²SCAN": 442, "LAK": 512, "HSE06": 3098}, "run_times": ["r²SCAN ground state, with core levels and field gradients, in VASP, 2 runs (180 to 181 atoms): 642 to 717 s each on 16 vCPUs (AMD EPYC, Intel Xeon).", "single points with a core hole in r²SCAN, then LAK, then HSE06, in VASP, 2 runs (181 atoms): 3,608 to 5,087 s each on 16 vCPUs (Intel Xeon).", "LAK ground state, with core levels and field gradients, in VASP (181 atoms): 741 s on 16 vCPUs (AMD EPYC).", "HSE06 ground state, with core levels and field gradients, in VASP (181 atoms): 3,754 s on 16 vCPUs (AMD EPYC)."]}